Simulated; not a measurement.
{"formula": "InSiO3", "space_group": "P-31m", "property": "self-trapping of a carrier as a small polaron", "of": {"carrier": "electron"}, "method": {"name": "r²SCAN supercell at one k-point, searched from several distortions in PBEsol, with the carrier's self-interaction avoided by taking its energy from an orbital of the distorted, neutral cell and its forces from a run with a twentieth of it, and corrected for the cell's size", "program": "VASP 6.6.1, with our DFT code for the permittivities, and pydefect 0.10.1 for the correction", "known_error": "In 34 cases in oxides and halides, of which only three were free holes, it agreed with measurement on whether a carrier traps itself."}, "notes": ["A starting distortion around a single atom was calculated for In, and for no other element.", "The remaining notes are on the crystal's structure and ground state.", "The gap in r²SCAN is typically 20 to 30% too narrow, by our tests."], "values": {"trapping_energy_eV": 0.0}, "structure": {"cell": {"a": 4.75, "c": 6.827}, "sites": [["In", "2e", 0, 0, 0.3007], ["Si", "2c", "1/3", "2/3", 0], ["O", "6k", 0.379, 0, 0.1437]], "relaxed_in": "r²SCAN", "starting_structure": "a calculated one from the Alexandria database"}, "ground_state": {"method": "r²SCAN", "program": "our DFT code", "energy_above_hull_meV_per_atom": 74, "magnetic_order": "none"}, "notes_on_the_results": {"notes": ["The supercell has 80 atoms, and its images lie 10.7 Å apart. In that cell, at one mean-value k-point, away from Γ, VASP relaxed four starting distortions with PBEsol, and then with r²SCAN the lowest that stayed localised and the likeliest that didn't. In r²SCAN, at that k-point, the undistorted cell's lowest empty orbital is 61% on In and 34% on O, counting only what lies within spheres about the atoms, which would miss much of it if it is s-like. The electron's level is the energy of the lowest empty orbital of the distorted, neutral cell.", "A localised electron is only metastable, and costs 0.12 eV more than a free one at the conduction-band bottom. So the trapping energy is given as 0. Its level lies 0.77 eV below that edge, and the distortion costs 0.89 eV.", "The carrier is shared by two In that were already bonded, and hold 28% of its orbital each. Their bond stays at 2.71 Å. The first In's 3 bonds to O, of 2.10 Å, lengthen by between 0.01 and 0.14 Å.", "These energies already include pydefect's correction for the cell's small size, mostly for the ions' polarisation beyond it. It lowers the electron's energy by 0.30 eV and deepens its level by 0.59 eV, but those parts depend on the supercell, and only the totals belong to the crystal. The correction uses a high-frequency permittivity of 3.3 to 4.1 by axis, and a static permittivity of 7.6 to 9.2 by axis.", "The remaining notes are on the crystal's structure and ground state.", "The crystal's relaxation began in space group P-1 with 10 atoms in the primitive cell, and ended within 0.03 Å of the higher symmetry of space group P-31m."]}, "run_times": {"this_property": ["Our DFT code, r²SCAN single point, 2 runs (10 atoms): 4 s (75 k-points) and 8 s (288 k-points) on 4 vCPUs.", "Our DFT code, r²SCAN DFPT Γ-point phonons, permittivity and Born charges with their ground state (10 atoms, 75 k-points, further k-points of its own for the field's response): 18 s on 16 vCPUs (AMD EPYC).", "pydefect, finite-size charge corrections, 3 runs: 3 to 5 s each on 4 vCPUs (AMD EPYC), summing to 11 s."]}}